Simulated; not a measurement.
{"formula": "Ca(NH3)2(BH4)2", "space_group": "Pbcn", "property": "surface energy and band edges", "of": {"face": "(0 0 1)", "termination": "H, with H at 0.33 Å and N at 0.77 Å beneath it as cut"}, "method": {"name": "r²SCAN+rVV10 on a slab, with HSE06 for the band edges that are marked so", "program": "dft", "known_error": "In our tests on ten faces, ionisation energies were on average 0.4 eV off in HSE06 and 0.8 in r²SCAN, and up to 1.1 and 1.7 too low (MgO), and seven faces' affinities 0.3 and 0.4 eV off on average, and up to 0.9 and 1.2; the surface energy is untested."}, "notes": ["Layers, chains or molecules can stay where the learned potential left them, with forces under the limit, so the outer atoms' moves are unsure.", "The cut breaks no bond between nearest neighbours.", "The slab is bare and stoichiometric. A learned potential (PET-OMat) chose its cut and starting positions, from which r²SCAN+rVV10 relaxed it, with its middle held. A reconstruction may have been missed.", "The remaining notes are on the crystal's structure and ground state.", "The gap in r²SCAN+rVV10 is typically 20 to 30% too narrow, by our tests."], "caution": "Some of these results are doubtful; see the notes after them.", "values": {"surface_energy_J_per_m2": 0.17, "cleavage_energy_meV_per_A2": 20.7, "ionisation_energy_eV": 6.32, "electron_affinity_eV": 0.17, "ionisation_energy_hse06_eV": 6.95, "electron_affinity_hse06_eV": -0.22, "tensile_surface_stress_averaged_over_directions_N_per_m": 0.2, "outer_atoms_move_out_from_slab_middle_A": {"H": 0.13}}, "structure": {"cell": {"a": 6.371, "b": 8.074, "c": 12.039}, "sites": [["Ca", "4c", 0, 0.2483, 0.25], ["B", "8d", 0.2309, 0.4714, 0.6583], ["N", "8d", 0.2571, 0.2553, 0.9133], ["H", "8d", 0.0953, 0.4534, 0.1083], ["H", "8d", 0.1136, 0.2933, 0.886], ["H", "8d", 0.1022, 0.0193, 0.1085], ["H", "8d", 0.177, 0.3263, 0.6658], ["H", "8d", 0.2335, 0.1434, 0.9498], ["H", "8d", 0.2054, 0.1674, 0.4771], ["H", "8d", 0.2425, 0.0254, 0.7523]], "relaxed_in": "r²SCAN+rVV10", "starting_structure": "a calculated one from the Materials Project", "slab": {"atoms": 152, "thickness_A": 24.1, "surface_cell": {"a": 6.37, "b": 8.07, "gamma": 90.0}}}, "ground_state": {"method": "r²SCAN+rVV10", "program": "dft", "energy_above_hull_meV_per_atom": 0, "magnetic_order": "none"}, "notes_on_the_results": {"notes": ["The gap is wider than any in our tests, so the band edges may be off by more than in those."]}, "run_times": {"this_property": ["The learned potential PET-OMat, first guess at the structure, which DFT may not use (76 atoms): 28 s on 4 vCPUs (AMD EPYC).", "The learned potential PET-OMat, screening and relaxations of candidate slabs, 6 runs: from 8 s (at most 128 atoms) to 11 min (at most 200 atoms, 4 faces) on 16 vCPUs, summing to 31 min.", "r²SCAN+rVV10 relaxation in a fixed cell, 6 runs (cell with vacuum): from 31 s (76 atoms, 6 k-points, 8 steps) to 2.4 min (228 atoms, 6 k-points, 13 steps) on 16 vCPUs (Intel Xeon), summing to 8.0 min.", "r²SCAN+rVV10 single point, 11 runs: from 9 s (76 atoms, 4 k-points, cell with vacuum) to 2.0 min (228 atoms, 8 k-points, cell with vacuum) on 16 vCPUs (Intel Xeon), summing to 6.9 min.", "r²SCAN+rVV10 single point with band energies, 5 runs: from 12 s (76 atoms, 18 k-points, bands at 1 k-point) to 3.6 min (228 atoms, 6 k-points, bands at 14 k-points, cell with vacuum) on 16 vCPUs (Intel Xeon), summing to 8.4 min.", "HSE06 single point (76 atoms, 12 k-points): 20 s on 16 vCPUs (AMD EPYC).", "HSE06 single point, 2 runs (cell with vacuum): 37 s (152 atoms, 2 k-points) and 52 s (76 atoms, 4 k-points) on 16 vCPUs.", "Together these used 15 vCPU-hours.", "These runs were for 3 cuts of its faces together."]}}